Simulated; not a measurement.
{"title": "ClF₃ breaking its Cl–F bond, on bare wurtzite ZnO(10-10)", "sort": "an etchant's dissociation", "process": "chemical etching, by neutral molecules or atoms in a vacuum, with no ions, light or solvent", "equation": "the surface + ClF₃(g) → F and ClF₂, at the surface", "notation": "A star marks an atom that is bound to the rest of the solid, a dot a dangling bond, and (g) one molecule or atom in the gas.", "surface": "bare wurtzite ZnO(10-10).", "molecules": ["ClF₃, chlorine trifluoride"], "series": [{"series": "A molecule breaks one of its bonds on a bare surface (the surface: bare wurtzite ZnO(10-10))", "what_changes": "the etchant", "here": "ClF₃"}, {"series": "A molecule breaks one of its bonds on a bare surface (the etchant: ClF₃)", "what_changes": "the surface and its site", "here": "bare wurtzite ZnO(10-10)"}], "method": {"slab": "The slab was cut from the bulk crystal, with 4 bilayers, of which the lowest 2 are held. Its back is bare and relaxed. For this record DFT relaxed all but the 64 held atoms of the slab's 128 (Zn₆₄O₆₄), in a periodic cell of 12.90 by 10.39 Å at 90° (1.34 nm²) that is 27.5 Å high. The cell's sides and the held atoms' places were set beforehand, with our DFT code, another plane-wave PAW code.", "dft": "Plane-wave PAW DFT in VASP 6.6.1, with a cutoff of 500 eV, the Γ point alone, Gaussian smearing of 0.01 eV and a dipole correction. Each gas is one molecule in a box, at the same cutoff. The PAW datasets are VASP's Cl_h, F_GW_new, O_GW_new and Zn_GW, whose projectors are applied in real space on slabs. Structures were converged on r²SCAN+rVV10's own forces, to 0.03 eV/Å unless a doubt says otherwise, by our optimiser, in which a learned potential only chooses the next point. Each energy is then a single point from a fresh start, with its total moment held at a whole number. Where a closed shell on a slab had orbitals that polarise easily, or a narrow gap, a start with opposed moments was tried too, and a triplet if that won, if the gap was narrow or, in r²SCAN+rVV10, if one atom had filled and empty levels close together. A molecule with a small gap was tried at other total moments. Other methods began from r²SCAN+rVV10's moments, and on a slab kept an open shell's total. The lowest state is given, and that search can miss a lower one. The values in HSE06-D3(BJ), rev-vdW-DF2 and RPBE are such single points on r²SCAN+rVV10's structures, and not those methods' own minima or saddles. RPBE has no dispersion term, so can put a state that dispersion binds, as it does a large adsorbed molecule, far too high. Short launches in RPBE start each run, seed its spins, and print the charges of r²SCAN+rVV10's orbitals, which they then hold still. Their energies and forces, of which VASP can warn, aren't used. HSE06's exact exchange is on VASP's coarser grid (PRECFOCK = Fast), which by an estimate puts about 1% of such cases off by 0.02 to 0.05 eV, or over 10% of a small value.", "search": "Paths were searched with the potential PET-MAD (PET-MAD-S 1.6, learned from r²SCAN without spin), with D3(BJ) added. From 6 choices of reacting atoms it relaxed 112 poses with the bonds half made, tried to climb from 17 of them to saddles, and drove the bonds from 10 other starts, and found 16 paths, repeats included. One of the lowest paths was then tried in DFT. A lower path, or another reaction altogether, may exist. Any barrier between the gas and the path's start wasn't searched for in DFT. Beside those counts, a second search from 40 new starts, with another learned potential, offered DFT two further paths. The lowest product was sought from poses of the whole gas, and then by 200 relaxations in another learned potential, with the fragments set down at random sites or as in like cases' products. DFT relaxed 3 of the forms that those searches gave. The times that are listed leave out those searches' runs on the potentials.", "zero_point_terms": "They are harmonic, from the vibrations of 12 atoms at and around the reacting bonds, with all the others held. DFT's are from central differences of 0.03 Å, which soften the turning of an X–H, so that a free H₂'s or HF's reads up to about 200i cm⁻¹. "}, "known_errors": ["This sort of step hasn't been checked against measurements. Where 17 saddles from the same search were set against experiments, mostly for small molecules on silicon and metals, r²SCAN+rVV10's energy from the gas was off by 0.38 eV on average (70% of their mean size), and too low in 16. These checks, and any counts of repeated searches, are from calculations in our DFT code, another code. The quickest 26 of 28 steps that were searched afresh in both codes had the same sort of outcome, though in one a search found only a part of the path. Their r²SCAN+rVV10 barriers and other energies differed by a mean 0.018 eV (under 2%), and by at most 0.05 eV but for two reaction energies (0.13 and 0.28 eV), whose searches probably found different products. The other 2 weren't compared.", "In a random 44 steps with a whole barrier, a harder search from another seed moved that by a mean 0.04 eV (3%), and lowered no highest saddle by over 0.05 eV, but in two it found only a barrier 0.3 or 0.5 eV (5 or 48%) higher. Of eight with a partial or stray path, it lowered one by 1.05 eV (75% of those barriers' mean). Of 11 with no barrier, it gave a saddle in one. ", "Energies are electronic ones, extrapolated to no smearing, with no zero-point, thermal or entropy terms and no spin–orbit coupling. They hold for this slab and coverage, and the slab's size wasn't varied for this case."], "reacting_bonds": {"mechanism_searched": "One Cl–F bond parts. The halves were drawn towards open atoms of the surface, but are free to end anywhere, or to part further.", "site_and_mechanism": "with F drawn to Zn and Cl to O", "bonds_to_break": ["F130–Cl129"], "pairs_that_the_search_drew_together": ["Zn113–F130", "O122–Cl129"]}, "outcome": "No saddle was found, and the barrier is unknown. The atoms were dragged into the product's bonding, and fell out of it when they were let go. The lowest product found with no other bond of the gas parted, no halogen in an anion's site and no new bond between anions is ClF₂ + F. DFT also met a lower product, in which F131 has taken O122's site, for a reaction energy of -3.46 eV in r²SCAN+rVV10.", "values": [{"quantity": "barrier", "definition": "No saddle was found, in r²SCAN+rVV10. The other methods didn't test that.", "eV": null}, {"quantity": "adsorption energy, as an adduct", "definition": "The energy of the path's start less that of the reactants apart. It's negative where the gas binds, and includes the adduct's new bond (O122–Cl129 at 1.89 Å). Only places near the reacting sites were searched.", "eV": {"r²SCAN+rVV10": -2.17, "HSE06-D3(BJ)": -1.76, "rev-vdW-DF2": -2.03, "RPBE": -1.31}, "agreement": "The slab's 3 methods with dispersion agree on the sign, and span 0.41 eV, or 19% of r²SCAN+rVV10's value. RPBE, without dispersion, has the same sign as r²SCAN+rVV10.", "zero_point_term_to_add_eV": {"r²SCAN+rVV10": 0.0}}, {"quantity": "reaction energy to the lowest product found", "definition": "The same equation's energy, to the lowest product of a separate search over sites and conformers, which a learned potential proposed and DFT relaxed. No path to that product was calculated. This case's series take this value. In it Cl129 is bonded to O121, F132 and F130; F131 is bonded to Zn113 and Zn115. The lowest product also has Zn113–O122 formed, and Zn113–O121 parted, which its energy includes.", "eV": {"r²SCAN+rVV10": -3.12, "HSE06-D3(BJ)": -2.86, "rev-vdW-DF2": -2.71, "RPBE": -2.09}, "agreement": "The slab's 3 methods with dispersion agree on the sign, and span 0.41 eV, or 13% of r²SCAN+rVV10's value. RPBE, without dispersion, has the same sign as r²SCAN+rVV10."}], "states": {"about": "All of these are r²SCAN+rVV10's, unless a key names another method. An atom's number is its place in the cell, and a bonded neighbour is any atom within about 1.3 times the sum of the covalent radii, which at a saddle can be a mere contact. Energies count from the surface before the step, with any arriving gas far away. A slab's gap and edges are those of the whole thin slab at its k-points, surface states and underside included, so they aren't the material's own. Where a molecule has no bound empty level, its LUMO is a state of its box. The dipole is the whole cell's, and is positive where its positive end is on top. Bader's charges are from VASP's smooth valence density, in basins that critic2 found, and in tests lay up to 0.23 e from those of our DFT code (about 6% of Si's, and 10% of H's). ", "in_order": [{"state": "the surface before the step", "is": "a minimum", "bonded_neighbours_Å": {"Zn113": "O121 1.84, O107 1.91, O105 1.91", "O122": "Zn114 1.84, Zn98 1.91, Zn100 1.91"}, "bader_charges_e": {"Zn113": 1.22, "O122": -1.22}, "gap_eV": {"r²SCAN+rVV10": 1.23, "HSE06-D3(BJ)": 2.51}, "band_edges_from_the_vacuum_eV": {"r²SCAN+rVV10": {"highest_filled": -5.91, "lowest_empty": -4.68}, "HSE06-D3(BJ)": {"highest_filled": -6.72, "lowest_empty": -4.22}}, "dipole_e_Å": -0.02}, {"state": "the arriving gas", "is": "a molecule of ClF₃", "lengths_Å": {"F130–Cl129": 1.72}, "bonded_neighbours_Å": {"Cl129": "F131 1.61, F130 1.72, F132 1.72", "F130": "Cl129 1.72"}, "bader_charges_e": {"Cl129": 1.3, "F130": -0.47}, "homo_lumo_gap_eV": {"r²SCAN+rVV10": 3.45, "HSE06-D3(BJ)": 5.15}}, {"state": "the path's start", "is": "a minimum", "energy_eV": -2.17, "lengths_Å": {"F130–Cl129": 1.93, "Zn113–F130": 2.01, "O122–Cl129": 1.89}, "bonded_neighbours_Å": {"Zn113": "O121 1.87, O107 1.97, O105 1.98, F130 2.01", "O122": "Cl129 1.89, Zn100 2.00, Zn98 2.00, Zn114 2.02", "Cl129": "F131 1.74, F132 1.89, F130 1.93, O122 1.89", "F130": "Cl129 1.93, Zn113 2.01"}, "bader_charges_e": {"Zn113": 1.31, "O122": -1.03, "Cl129": 1.1, "F130": -0.56, "sum over the atoms from the gas": -0.43}, "gap_eV": {"r²SCAN+rVV10": 1.12, "HSE06-D3(BJ)": 2.36}, "dipole_e_Å": -0.51, "other_bonds_since_the_reactants": "Zn114–F132 formed"}, {"state": "the path's end", "is": "no minimum, but the point to which the atoms were dragged", "energy_eV": -2.06, "lengths_Å": {"F130–Cl129": 2.17, "Zn113–F130": 1.94, "O122–Cl129": 1.88}, "other_bonds_since_the_reactants": "Zn114–F132 formed"}]}, "structures": {"about": "Positions in Å of the reacting groups and the atoms that hold them, with the vacuum along +z. The minima and saddles are r²SCAN+rVV10's. The slab is periodic in its plane, so two bonded atoms may be printed a cell apart.", "the path's start": "Zn98 -0.08 0.01 14.40; Zn100 3.32 0.01 14.41; O105 0.02 1.96 14.36; O107 3.22 1.95 14.36; Zn113 1.63 2.69 15.26; Zn114 1.62 -2.64 15.18; O121 1.62 4.56 15.32; O122 1.62 -0.62 15.25; Cl129 1.59 -0.37 17.12; F130 1.62 1.55 16.92; F131 1.55 -0.30 18.87; F132 1.57 -2.26 17.18"}, "run_times": ["search for the step's paths with the learned potential PET-MAD and D3(BJ) (132 atoms): 1,259 s on 16 vCPUs (AMD EPYC).", "starts for a second search with the learned potential PET-MAD and D3(BJ) (132 atoms): 356 s on 8 vCPUs (AMD EPYC).", "searches for saddles and their ends with a learned potential, and not DFT (132 atoms): 129 s on one shared H100.", "single points on a second search's paths with the learned potential PET-MAD and D3(BJ) (132 atoms): 68 s on 4 vCPUs (AMD EPYC).", "r²SCAN+rVV10 relaxation in VASP, with the learned potential PET-MAD choosing the steps, 4 runs (128 to 132 atoms): 1,251 to 1,735 s each on 32 vCPUs (AMD EPYC).", "r²SCAN+rVV10 single point in VASP, after a rough start in RPBE, 6 runs (128 to 132 atoms): 598 to 2,088 s each on 32 vCPUs (AMD EPYC, Intel Xeon).", "r²SCAN+rVV10 relaxation of a molecule in VASP, with the learned potential PET-MAD choosing the steps (4 atoms): 225 s on 8 vCPUs (Intel Xeon).", "r²SCAN+rVV10 single point of a molecule in VASP, after a rough start in RPBE (4 atoms): 160 s on 8 vCPUs (AMD EPYC).", "r²SCAN+rVV10 search for saddles and their ends in VASP, with the learned potential PET-MAD choosing the steps (132 atoms): 87,948 s on 32 vCPUs (AMD EPYC).", "rev-vdW-DF2 single point in VASP, after a rough start in RPBE, 3 runs (128 to 132 atoms): 995 to 1,360 s each on 16 vCPUs (AMD EPYC).", "RPBE single point in VASP, after a rough start in RPBE, 3 runs (128 to 132 atoms): 574 to 682 s each on 16 vCPUs (AMD EPYC, Intel Xeon).", "HSE06-D3(BJ) single point in VASP, after a rough start in RPBE, 3 runs (128 to 132 atoms): 1,661 to 2,967 s each on 32 vCPUs (AMD EPYC, Intel Xeon).", "rev-vdW-DF2 single point of a molecule in VASP, after a rough start in RPBE (4 atoms): 90 s on 8 vCPUs (AMD EPYC).", "RPBE single point of a molecule in VASP, after a rough start in RPBE (4 atoms): 54 s on 8 vCPUs (AMD EPYC).", "HSE06-D3(BJ) single point of a molecule in VASP, after a rough start in RPBE (4 atoms): 32 s on 8 vCPUs (AMD EPYC).", "r²SCAN+rVV10 force constants by finite differences in VASP (4 atoms): 661 s on 8 vCPUs (AMD EPYC).", "r²SCAN+rVV10 force constants by finite differences in VASP, 2 runs (128 to 132 atoms): 19,417 to 24,112 s each on 32 vCPUs (AMD EPYC)."]}